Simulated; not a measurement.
{"property": "binding energies and charge levels of a defect pair", "host": "zinc-blende GaP", "formula": "GaP", "space_group": "F-43m", "defect": "N on a site of P next to an interstitial H", "symbol": "N_P–H_i", "method": "The defects' values and the gaps are calculated by DFT, and not measured. The main ones are the hybrid HSE06's, with r²SCAN's beside them where those were obtained. The program is the DFT code, a plane-wave PAW code, at 420 eV, with one mean-value k-point in each supercell. In every functional the cell is held at r²SCAN's lattice, and the host's sites and the distances between them are r²SCAN's. At each charge r²SCAN relaxed many starts in the small cell (sites, bonds made or broken, spins and random moves), and the best of those in the main cell. HSE06 then relaxed the best few at the charges that might be stable, with further starts where a carrier might settle on one atom. In the main cell the lowest states' energies add r²SCAN's change from that k-point to a 2×2×2 mesh. Charged cells have Kumagai and Oba's correction (Phys. Rev. B 89, 195205), by our own code, with the static permittivity. Band edges are the perfect crystal's in the same functional, a hybrid's from a coarse mesh plus r²SCAN's change to a fine one, and they aren't shifted to the measured gap. As a check of the size, r²SCAN's lowest structures were relaxed again in the large cell. There is no spin–orbit coupling, dispersion term or vibrational energy. Each run's spin is collinear and fixed. Open shells with no net spin were tried only on dangling bonds in a covalent crystal, or where some moments had turned over by themselves. Holes on separate anions were mostly tried only with parallel spins, so their net spin is undecided.", "known_error": "Against 60 measured levels of pairs, most of them in Si and none a deep one in an oxide, this method's HSE06 missed by 0.09 eV on average and by at most 0.42, so close levels or spins may be in the wrong order, and 14 of the 60 came out metastable or at or beyond a band's edge. Against 18 measured binding energies HSE06 missed by 0.21 eV on average and by at most 0.74, nearly always binding too strongly. Other functionals' values weren't checked against measurements. Levels in wide-gap oxides and nitrides are probably less sure, since they move with the share of exact exchange. The large cell moved about 95% of r²SCAN's levels and bindings by 0.09 eV or less, though it tends to move a layered host's further. Searching 61 defects again, with three times the random moves, found a lower state in HSE06 for 5 of them, by 0.2 to 0.5 eV, and at 7 of 183 stable charges.", "definitions": "The two parts are nearest neighbours of their kinds of site, and an interstitial lies beside its partner or on an atom beside it. A binding energy is the separate parts' energy less the pair's, so it's positive where they attract. At a fixed charge the parts share it in the cheapest way that their counted states allow, which may leave a hole (h⁺) or an electron (e⁻) to the crystal. At a given Fermi level each has its own stable charge, and electrons come and go at that level. A neutral defect is the lowest of its neutral state and its charged ones with their carriers given to the crystal, at the band's edge or self-trapped. Each charge has the lowest sites, shape and spin that were found for it, so a level may join states on unlike sites. Levels are thermodynamic. Stable charges, structures and unlabelled values are HSE06's. A level at or just beyond an edge is of a localised state, and may lie inside the real gap, above all where HSE06's is too narrow. Another functional's values are for the same charges, from its own valence band, and may lie outside its own gap. They're left out where no such state was obtained in it, or its lowest isn't counted. A state isn't counted if a carrier has over 30% of its weight spread on the far half of the atoms, so shallow, hydrogen-like levels are missing, and such a donor or acceptor shows as charged across the gap. Nor is one in which the host breaks down at an extreme charge, by joining its anions with more holes than the parts bring or by further atoms leaving their sites, though most that have a milder charge's shape do count, as do most pairs with v_O at +2. Such states weren't searched in full. A state's energy is its cell's less the perfect cell's, with its electrons exchanged at the valence band's top and no reservoir for its atoms. Its nearest atoms are in Å from its middle. An atom's moment is the spin in its share of the cell, which can be a neighbour's dangling bond's. A small v is a vacancy.", "notes_with_values_in_HSE06_unless_they_name_another_method": [], "band_gap_eV": {"HSE06": 2.24, "r2SCAN": 1.84}, "binding_energies": {"at_fixed_charge": [{"reaction": "N_P(0) + H_i(+1) → N_P–H_i(+1)", "binding_eV": {"HSE06": 1.14, "r2SCAN": 1.07, "r2SCAN_in_the_large_cell": 1.05}}, {"reaction": "N_P(0) + H_i(0) → N_P–H_i(0)", "binding_eV": {"HSE06": 1.42, "r2SCAN": 1.38, "r2SCAN_in_the_large_cell": 1.38}}, {"reaction": "N_P(0) + H_i(-1) → N_P–H_i(-1)", "binding_eV": {"HSE06": 0.55, "r2SCAN": 0.58, "r2SCAN_in_the_large_cell": 0.58}}], "by_fermi_level_in_HSE06": [{"fermi_level": "the valence band's top", "reaction": "N_P(0) + H_i(+1) → N_P–H_i(+1)", "binding_eV": {"HSE06": 1.14}}, {"fermi_level": "mid-gap", "reaction": "N_P(0) + H_i(+1) → N_P–H_i(+1)", "binding_eV": {"HSE06": 1.14}}, {"fermi_level": "the conduction band's bottom", "reaction": "N_P(0) + H_i(-1) → N_P–H_i(-1)", "binding_eV": {"HSE06": 0.55}}], "between_neutral_defects_in_HSE06": {"binding_eV": {"HSE06": 1.42}, "with_their_carriers_in_the_crystal": []}}, "stable_charges_in_HSE06": [1, 0, -1], "charge_transition_levels": [{"transition": "(+1/0)", "above_valence_band_eV": {"HSE06": 1.34, "r2SCAN": 1.0, "r2SCAN_in_the_large_cell": 0.99}, "below_conduction_band_in_HSE06_eV": 0.89}, {"transition": "(0/-1)", "above_valence_band_eV": {"HSE06": 1.82, "r2SCAN": 1.54, "r2SCAN_in_the_large_cell": 1.54}, "below_conduction_band_in_HSE06_eV": 0.41}], "parts_alone": {"N_P": {"stable_charges_in_HSE06": [0], "charge_transition_levels": [], "levels_at_or_just_beyond_an_edge_in_HSE06": [{"transition": "(0/-1)", "above_valence_band_eV": {"HSE06": 2.28, "r2SCAN": 1.89, "r2SCAN_in_the_large_cell": 1.89}, "below_conduction_band_in_HSE06_eV": -0.05}]}, "H_i": {"stable_charges_in_HSE06": [1, -1], "charge_transition_levels": [{"transition": "(+1/-1)", "above_valence_band_eV": {"HSE06": 1.29, "r2SCAN": 1.02, "r2SCAN_in_the_large_cell": 1.03}, "below_conduction_band_in_HSE06_eV": 0.95}], "levels_of_metastable_charges_between": [{"transition": "(+1/0)", "above_valence_band_eV": {"HSE06": 1.62, "r2SCAN": 1.31, "r2SCAN_in_the_large_cell": 1.31}, "below_conduction_band_in_HSE06_eV": 0.61}, {"transition": "(0/-1)", "above_valence_band_eV": {"HSE06": 0.96, "r2SCAN": 0.74, "r2SCAN_in_the_large_cell": 0.74}, "below_conduction_band_in_HSE06_eV": 1.28}]}}, "states": [{"method": "HSE06, with r²SCAN's change to the finer mesh in its energy", "charge": 1, "stable_for_fermi_levels_eV": [0.0, 1.34], "net_spin_μB": 0, "structure": "One N lies 0.41 Å from a 4-fold site of P, with 1 H at 1.02 Å and 3 Ga at 2.05 Å. One H lies between the sites, with 1 N at 1.02 Å and 4 Ga at 2.40 to 2.48 Å. Those two atoms are 1.02 Å apart.", "energy_eV": {"HSE06": 356.931}, "of_which_Kumagai_Oba_correction_eV": 0.082, "nearest_atoms": ["N -0.30 -0.29 0.29", "H 0.30 0.29 -0.29", "Ga 1.09 -1.36 1.36", "Ga -1.36 1.09 1.36", "Ga -1.36 -1.36 -1.09", "Ga 1.68 1.68 -1.68"], "next_state_found": {"method": "HSE06", "higher_by_eV": {"HSE06": 0.36}, "net_spin_μB": 0, "structure": "One H lies between the sites, with 1 N at 1.02 Å, 3 Ga at 2.26 Å and 3 P at 2.65 Å. One N lies 0.72 Å from a 4-fold site of P, with 1 H at 1.02 Å and 3 Ga at 2.06 Å. Those two atoms are 1.02 Å apart."}}, {"method": "HSE06, with r²SCAN's change to the finer mesh in its energy", "charge": 0, "stable_for_fermi_levels_eV": [1.34, 1.82], "net_spin_μB": 1, "structure": "One N lies 0.53 Å from a 4-fold site of P, with 1 H at 1.04 Å and 3 Ga at 2.03 Å. One H lies between the sites, with 1 N at 1.04 Å and 4 Ga at 2.12 to 2.43 Å. Those two atoms are 1.04 Å apart. Its largest moments, in μB, are 0.31 on Ga and 0.21 on H.", "energy_eV": {"HSE06": 358.276}, "of_which_Kumagai_Oba_correction_eV": 0, "nearest_atoms": ["N -0.30 -0.30 0.30", "H 0.30 0.30 -0.30", "Ga -1.31 1.14 1.31", "Ga -1.31 -1.31 -1.14", "Ga 1.14 -1.31 1.31", "Ga 1.53 1.52 -1.52"], "next_state_found": {"method": "HSE06", "higher_by_eV": {"HSE06": 0.34}, "net_spin_μB": 1, "structure": "One H lies between the sites, with 1 N at 1.03 Å, 3 Ga at 2.30 Å and 3 P at 2.58 to 2.59 Å. One N lies 0.86 Å from a 4-fold site of P, with 1 H at 1.03 Å and 3 Ga at 2.03 to 2.04 Å. Those two atoms are 1.03 Å apart. Its largest moments, in μB, are 0.48 on Ga."}}, {"method": "HSE06, with r²SCAN's change to the finer mesh in its energy", "charge": -1, "stable_for_fermi_levels_eV": [1.82, 2.24], "net_spin_μB": 0, "structure": "One H lies between the sites, with 2 Ga at 1.77 to 1.79 Å. One N lies on a 4-fold site of P, with 4 Ga at 1.98 to 2.09 Å and 1 H at 2.46 Å. Those two atoms are 2.46 Å apart.", "energy_eV": {"HSE06": 360.099}, "of_which_Kumagai_Oba_correction_eV": 0.128, "nearest_atoms": ["H 1.23 0.00 0.00", "N -1.23 0.00 0.00", "Ga 0.24 1.04 -1.04", "Ga 0.23 -1.05 1.05", "Ga -2.32 -1.17 -1.17", "Ga -2.32 1.17 1.17", "Ga 2.97 1.38 1.38", "Ga 2.97 -1.38 -1.38", "P 1.60 0.01 2.73", "P 1.61 2.73 0.01", "P 1.60 -2.73 -0.01", "P 1.61 -0.01 -2.73", "P 4.32 0.00 0.00"], "next_state_found": {"method": "HSE06, with r²SCAN's change to the finer mesh in its energy", "higher_by_eV": {"HSE06": 0.04}, "net_spin_μB": 0, "structure": "One N lies 0.71 Å from a 4-fold site of P, with 1 H at 1.04 Å and 3 Ga at 2.00 to 2.01 Å. One H lies between the sites, with 1 N at 1.04 Å and 4 Ga at 1.99 to 2.35 Å. Those two atoms are 1.04 Å apart."}}], "search": {"charges_tried": [-3, -2, -1, 0, 1, 2, 3], "r2SCAN_relaxations_in_the_small_cell": 357, "r2SCAN_relaxations_in_the_main_cell": 24, "HSE06_relaxations": 11}, "host_crystal": {"lattice": "relaxed in r²SCAN", "primitive_cell_Å": ["2.7255 -2.7255 0.0000", "-2.7255 0.0000 -2.7255", "2.7255 2.7255 0.0000"], "atoms_Å": ["Ga 0.0000 0.0000 0.0000", "P 1.3628 -1.3628 -1.3627"], "static_permittivity_in_r2SCAN_xx_yy_zz": [11.4, 11.4, 11.4], "supercells": {"small": {"atoms": 64, "nearest_image_Å": 10.9}, "main": {"atoms": 216, "nearest_image_Å": 16.4, "matrix": [[-3, -6, -3], [-3, 0, 3], [-3, 0, -3]], "k_point": [0.23, -0.23, -0.25]}, "large": {"atoms": 512, "nearest_image_Å": 21.8}}}, "run_times": ["search of many r²SCAN relaxations, four at a time, in the small cell, 10 runs (64 to 65 atoms): 812 to 1,365 s each on 16 vCPUs (AMD EPYC).", "r²SCAN relaxation, in the main cell, 25 runs: 4 to 14 s each on one H100.", "HSE06 band edges, in the primitive cell (2 atoms): 6 s on 32 vCPUs (AMD EPYC).", "r²SCAN band edges, in the primitive cell, 2 runs (2 atoms): 5 to 24 s each on 32 vCPUs (AMD EPYC).", "HSE06 relaxation, in the main cell, 12 runs: 10 to 31 s each on one H100.", "r²SCAN single point, in the main cell on 2×2×2 k-points, 13 runs: 7 to 13 s each on one H100.", "r²SCAN single point, in the main cell, 5 runs: 4 to 6 s each on one H100.", "r²SCAN relaxation, in the large cell, 4 runs: 11 to 27 s each on one H100."]}